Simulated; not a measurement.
{"subject": "Diffusion of one Al adatom on Cu(111) under 1.5% of biaxial compression", "series": ["Adatoms on Cu(111) under 1.5% of biaxial compression, in which the adatom changes", "Al adatoms on Cu(111), under strain, in which the biaxial strain changes"], "substrate": "The cell has Cu₆₄ and one adatom, in 9.92 × 9.92 Å at 60°, and is 21.7 Å high. It was cut from the fcc crystal (a = 3.561 Å in r²SCAN+rVV10), with close-packed rows along x, and its lowest 32 atoms are held. The clean slab was relaxed in each semilocal method, also from one random shake, which found nothing lower by over 0.02 eV. No other reconstruction was tried, whatever the real face does.", "method": {"r²SCAN+rVV10": "Plane-wave PAW in the DFT code, with a cutoff of 450 eV (the middle of a smooth one), 3 × 3 k-points centred on Γ, Gaussian smearing of 0.15 eV extrapolated to zero, and a dipole correction. Sites and saddles were run without spin, unless a test of each found a lower magnetic state. Each site and saddle is converged to 0.03 eV/Å on DFT's own forces, and each saddle's DFT curvature along its path is negative or nearly zero, unless a doubt says otherwise. Forces had an SCF tolerance of 1e-6 eV an atom, which is looser than the default. Each energy had the default, and the program's search for lower electronic states.", "PBEsol": "Converged in the same way at its own lattice constant (+0.1%), with a cutoff of 420 eV. Its points began at r²SCAN+rVV10's, and it had no search of its own for other sites or paths.", "RPBE": "Converged in the same way at its own lattice constant (+3.2%), with a cutoff of 420 eV. Its points began at r²SCAN+rVV10's, and it had no search of its own for other sites or paths.", "search": "The learned potential PET-MAD-S v1.6.0, corrected to this case's 11 r²SCAN+rVV10 points, proposed the structures. From 6 unlike places it found 2 sites and traced 1 path between sites, and 4 exchanges with one surface atom, of which DFT followed the lowest if it came within about 0.6 eV of the hops. Every energy here is DFT's, but which sites a saddle joins, and the stability of each point in other directions, rest on that corrected potential. An exchange that DFT didn't follow can still end far below the adatom's lowest site.", "left_out": "The energies have no zero-point or thermal part, and no spin–orbit coupling. The cell is neutral, and the surface has no defects but those named."}, "known_errors": ["No measurement on a strained, capped, alloyed or partly covered metal was compared. Against 87 measured barriers on flat faces, mostly of metals, r²SCAN+rVV10's median error is 26% (0.08 eV), more often too high than too low, which misses our mark of 20%. Between cases that share an adatom or a substrate and differ by over 0.1 eV, it has the right order in 169 of 186 pairs, with a mean error of 47% of the mean difference. The measurements have errors too, and those of different laboratories sometimes differ severalfold. On the 67 that all three have, the median errors are 25% in r²SCAN+rVV10, 26% in PBEsol and 19% in RPBE.", "Against 26 measured adsorption energies of metal atoms, nearly all on metals, r²SCAN+rVV10's median error is 26% (0.53 eV; always guessing the measured median gives 15%), and it binds too strongly in 21. That misses our mark of 10%.", "A harder search from other starts, begun on another potential, was made for 24 random cases of this sort. It changed none of 31 barriers by over 0.03 eV, and 2 more had a value in only one of the searches. Rearranged structures are only met by chance, and it met one over 0.1 eV below the usual search's lowest in 1 of those cases. In one its lowest site was 1.6 eV (20%) higher.", "In 15 random cases on flat metals, two more layers with a finer k-mesh and more vacuum changed barriers by a mean of 0.01 eV (2% of their mean size) and at most 0.03 eV, and adsorption energies by a mean of 0.04 eV (1% or less of their mean size) and at most 0.14 eV. In 1 case the larger cell gave no barrier. In one more the two cells' lowest sites were unlike structures, 2.8 eV apart.", "In 11 random cases on flat metals, a wider cell changed barriers by a mean of 0.01 eV (3% of their mean size) and at most 0.07 eV, and adsorption energies by a mean of 0.04 eV (1% of their mean size) and at most 0.11 eV. In one more the two cells' lowest sites were unlike structures, 1.1 eV apart."], "meanings": "An adsorption energy is from the clean slab and the free atom, and is negative where the atom binds. A barrier for hopping is the highest saddle on the lowest route that was found from the adatom's lowest site to a copy of it, less that site's energy. A structure counts as rearranged, and not as a site, if an atom of the slab has left its place, or if the adatom lies over 2 Å below where it would touch the slab from above (by covalent radii).", "energies_eV": {"barrier for hopping, in the easiest direction": {"r²SCAN+rVV10": 0.047, "PBEsol": 0.046, "RPBE": 0.043}, "adsorption energy": {"r²SCAN+rVV10": -3.281, "PBEsol": -3.333, "RPBE": -2.579}}, "agreement_between_methods": ["The barrier for hopping spans 0.004 eV among these 3 methods, or 9% of their mean size.", "The adsorption energy spans 0.754 eV among these 3 methods, or 25% of their mean size.", "They agree on the sign of each energy that more than one of them gives."], "rates_per_second": {"about": "At 25, 100, 250 and 400 °C, for crossing one copy of that saddle from the site that its barrier counts from, by transition-state theory with no tunnelling or recrossing. Every method takes r²SCAN+rVV10's prefactors, which treat the adatom alone, on a held slab, as a quantum harmonic oscillator. The prefactors haven't been checked against measurements, and an error of 0.1 eV in a barrier changes a rate 49-fold at 25 °C and 5.6-fold at 400 °C.", "hopping, in the easiest direction": {"prefactor": "2.5e12, 2.5e12, 2.5e12, 2.5e12 (from vibrations of 3.4, 3.4 and 7.4 THz at the site, and 4.6 and 7.5 THz across the saddle)", "note": "The barrier is under 3 kT from 25 °C in r²SCAN+rVV10, PBEsol and RPBE. The motion is then no longer by separate hops, and the rate is only a scale.", "r²SCAN+rVV10": "4.1e11, 5.9e11, 9.0e11, 1.1e12", "PBEsol": "4.3e11, 6.1e11, 9.2e11, 1.2e12", "RPBE": "4.8e11, 6.7e11, 9.8e11, 1.2e12", "fastest_over_slowest": "1.2, 1.1, 1.1, 1.1"}}, "routes_in_r²SCAN+rVV10": {"barrier for hopping, in the easiest direction": "Routes of this height span the whole plane. On the corrected potential one of them has 2 moves, of 1.4 and 1.4 Å, and advances by (1.2, -2.1) Å."}, "sites_and_saddles_in_r²SCAN+rVV10": {"lowest site": {"place": "an fcc hollow (above no atom of the second layer)", "nearest_neighbours_A": "3 Cu at 2.41", "height_over_the_clean_slab's_outermost_atom_A": 1.9, "most_displaced_atom_of_the_slab": "Cu, by 0.04 Å", "adatom's_Bader_charge_e": 0.89, "adatom's_Hirshfeld_moment_muB": 0.0, "change_in_the_work_function_eV": -0.39, "atoms_around_the_adatom_A": "Al 0.00 0.00 0.00; Cu 1.27 -0.73 -1.92; Cu -1.27 -0.73 -1.92; Cu 0.00 1.47 -1.92; Cu 0.00 -2.86 -1.88; Cu 2.48 1.44 -1.88; Cu -2.48 1.44 -1.88"}, "saddle of the hop": {"energy_over_the_lowest_site_eV": 0.047, "place": "a bridge", "nearest_neighbours_A": "2 Cu at 2.35, 1 Cu at 2.73", "height_over_the_clean_slab's_outermost_atom_A": 1.89, "most_displaced_atom_of_the_slab": "Cu, by 0.09 Å", "adatom's_Bader_charge_e": 0.87, "adatom's_Hirshfeld_moment_muB": 0.0, "change_in_the_work_function_eV": -0.39, "adatom's_rough_share_of_the_motion_along_the_path": 0.98, "atoms_around_the_adatom_A": "Al 0.00 0.00 0.00; Cu 0.59 -1.16 -1.96; Cu -0.72 1.10 -1.96; Cu 1.77 1.03 -1.81; Cu -1.89 -1.09 -1.81; Cu 3.05 -1.11 -1.88; Cu 0.55 3.20 -1.88; Cu -0.69 -3.27 -1.88; Cu -3.18 1.04 -1.88; Cu 0.56 0.32 -3.96; Cu 1.81 -3.27 -1.90; Cu -1.93 3.20 -1.90"}, "other site 1": {"energy_over_the_lowest_site_eV": 0.028, "place": "an hcp hollow (above an atom of the second layer)", "nearest_neighbours_A": "2 Cu at 2.41, 1 Cu at 2.42", "height_over_the_clean_slab's_outermost_atom_A": 1.9, "most_displaced_atom_of_the_slab": "Cu, by 0.04 Å", "adatom's_Bader_charge_e": 0.89, "adatom's_Hirshfeld_moment_muB": 0.0, "change_in_the_work_function_eV": -0.39, "atoms_around_the_adatom_A": "Al 0.00 0.00 0.00; Cu -1.27 0.74 -1.92; Cu 0.00 -1.46 -1.92; Cu 1.27 0.74 -1.92; Cu -2.47 -1.43 -1.88; Cu 2.48 -1.43 -1.88; Cu 0.00 2.86 -1.88; Cu 0.00 0.00 -3.97"}}, "clean_surface": {"work_function_eV": {"r²SCAN+rVV10": 4.97, "PBEsol": 4.97, "RPBE": 4.64}, "top_layer's_d_band_centre_from_the_Fermi_level_eV": {"r²SCAN+rVV10": {"Cu": -2.69}}}, "free_atom": {"moment_muB": {"r²SCAN+rVV10": 1.0, "PBEsol": 1.0, "RPBE": 1.0}}, "run_times": ["r²SCAN+rVV10 relaxation of a bulk metal in the DFT code (1 atoms): 8 s on 8 vCPUs (AMD EPYC).", "r²SCAN+rVV10 relaxation of a clean slab (64 atoms): 375 s on 16 vCPUs (AMD EPYC).", "search for sites and paths on the learned potential PET-MAD-S v1.6.0 (65 atoms): 258 s on 8 vCPUs (AMD EPYC).", "r²SCAN+rVV10 single points that steer the search in the DFT code, 2 runs (65 atoms): 14 to 19 s each on one H100.", "search for sites and paths on the learned potential PET-MAD-S v1.6.0, corrected to the DFT points so far, 3 runs (65 atoms): 86 to 244 s each on 8 vCPUs (AMD EPYC, Intel Xeon).", "r²SCAN+rVV10 points that settle a minimum, and its search for lower states, in the DFT code, 3 runs (65 atoms): 34 to 40 s each on one H100.", "r²SCAN+rVV10 points that settle a saddle, and its search for lower states, in the DFT code (65 atoms): 39 s on one H100.", "r²SCAN+rVV10 single point of a clean slab, with the search for lower states, in the DFT code (64 atoms): 268 s on 16 vCPUs (AMD EPYC).", "r²SCAN+rVV10 states of a free atom in the DFT code (1 atoms): 222 s on 8 vCPUs (AMD EPYC).", "r²SCAN+rVV10 single points for the adatom's vibrations in the DFT code, 2 runs (65 atoms): 20 to 24 s each on one H100.", "PBEsol relaxation of a bulk metal in the DFT code (1 atoms): 7 s on 8 vCPUs (AMD EPYC).", "PBEsol relaxation of a clean slab, 2 runs (64 atoms): 14 to 215 s each on 16 vCPUs (AMD EPYC).", "PBEsol single point of a clean slab, with the search for lower states, in the DFT code (64 atoms): 183 s on 16 vCPUs (AMD EPYC).", "PBEsol states of a free atom in the DFT code (1 atoms): 65 s on 8 vCPUs (AMD EPYC).", "PBEsol points that settle a minimum, and its search for lower states, in the DFT code, 2 runs (65 atoms): 26 to 31 s each on one H100.", "PBEsol points that settle a saddle, and its search for lower states, in the DFT code (65 atoms): 30 s on one H100.", "RPBE relaxation of a bulk metal in the DFT code (1 atoms): 6 s on 8 vCPUs (AMD EPYC).", "RPBE relaxation of a clean slab, 2 runs (64 atoms): 24 to 195 s each on 16 vCPUs (AMD EPYC).", "RPBE single point of a clean slab, with the search for lower states, in the DFT code (64 atoms): 233 s on 16 vCPUs (AMD EPYC).", "RPBE states of a free atom in the DFT code (1 atoms): 41 s on 8 vCPUs (AMD EPYC).", "RPBE points that settle a minimum, and its search for lower states, in the DFT code, 2 runs (65 atoms): 24 to 25 s each on one H100.", "RPBE points that settle a saddle, and its search for lower states, in the DFT code (65 atoms): 28 s on one H100."]}